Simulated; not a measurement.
{"formula": "Zr6CrSn2", "space_group": "P-62m", "property": "orbital make-up of the electronic states", "method": {"name": "r²SCAN, with Löwdin's projections of the states", "program": "our DFT code", "known_error": "In our tests on 61 crystals, our DFT code and VASP agreed within 0.05 eV on a centre and 1 point on a share nine times in ten, but another choice of orbitals often changes a share by 10 to 60% of itself, and typically moves a centre by 0.1 eV, or by 0.3 for an early metal's d and 0.7 for a metal's p."}, "notes": ["Our DFT code projects the states on free atoms' orbitals, made orthogonal by Löwdin's method, and our own script averages over energy, so counts and shares are approximate.", "A shell's centre is the mean energy of the middle 80% of its filled states, over all its element's atoms, and its marks are the means around their 10% and 90% points. Its count includes its share of the bonds, so a formally empty shell has one too.", "Energies are from the Fermi level, and states are counted down to −17 eV. A shell may have gaps between its marks, so its centre is a mean and needn't be a level. Weight in a distant band can pull a mark far out, and the centre too.", "Densities of states are of both spins, and are converged to about 5%, except beside narrow peaks and in dips. Those at the Fermi level are averaged over about 0.1 eV, so beside a steep edge they take in its tail.", "The rest of the states lies in shells that aren't named, such as most elements' outer s, or in no orbital, as between the atoms. Most metals' empty p shells aren't projected on, so their neighbours' counts and shares take in part of that weight.", "These states are calculated without spin–orbit coupling, which would split Sn 5p.", "The remaining notes are on the crystal's structure and ground state.", "r²SCAN puts the magnetic metals Cr, Fe and Co too low in energy beside many of their compounds, so one that has been made can seem unstable, most of all where that element is among its competing phases.", "r²SCAN can give a metal moments that are too large, or that the real one lacks, and can choose the wrong order."], "caution": "The crystal's structure or ground state is in some doubt; see the notes after the results.", "values": {"filled_shells": {"Zr 4d": {"electrons_per_atom": 3.1, "centre_eV": -1.49, "lower_mark_eV": -3.7, "upper_mark_eV": -0.3}, "Cr 3d": {"electrons_per_atom": 5.0, "centre_eV": -2.08, "lower_mark_eV": -2.8, "upper_mark_eV": -0.9}, "Sn 5s": {"electrons_per_atom": 1.3, "centre_eV": -7.85, "lower_mark_eV": -8.7, "upper_mark_eV": -5.2}, "Sn 5p": {"electrons_per_atom": 3.1, "centre_eV": -2.6, "lower_mark_eV": -4.2, "upper_mark_eV": -0.9}}, "states_at_the_fermi_level_per_eV_per_atom": 0.7, "mean_states_per_eV_per_atom_in_ranges_from_the_fermi_level": {"−1.5 to 0 eV": 1.09, "−0.3 to 0 eV": 0.69, "0 to 0.3 eV": 0.75, "0 to 1.5 eV": 0.8}, "shares_at_the_fermi_level_percent": {"Zr 4d": 78, "Cr 3d": 6, "Sn 5p": 5, "the rest": 10}, "states_at_the_fermi_level_per_eV_per_atom_of_its_element": {"Zr 4d": 0.81, "Cr 3d": 0.41, "Sn 5s": 0.008, "Sn 5p": 0.17}}, "structure": {"cell": {"a": 7.927, "c": 3.669}, "sites": [["Zr", "3f", 0.3932, 0, 0], ["Zr", "3g", 0.7493, 0, 0.5], ["Cr", "1a", 0, 0, 0], ["Sn", "2d", "1/3", "2/3", 0.5]], "relaxed_in": "r²SCAN", "starting_structure": "a calculated one from the Alexandria database"}, "ground_state": {"method": "r²SCAN", "program": "our DFT code", "energy_above_hull_meV_per_atom": 48, "magnetic_order": "antiferromagnetic"}, "notes_on_the_results": {"notes": ["Within 1.5 eV of the Fermi level the density of states, per eV and atom and averaged over about 0.1 eV, is highest (1.49) at −1.05 eV. It stays above half of that from −1.43 to −0.28 eV. Within 1.5 eV of the Fermi level it is lowest (0.57) at +1.25 eV.", "The remaining notes are on the crystal's structure and ground state.", "A non-collinear magnetic order, of which none was calculated, is likely to be lower.", "Against the structure on which the magnetic orders were first compared, the lowest one's relaxation strains the crystal by up to 2.5% and shifts atoms by up to 0.06 Å."]}, "run_times": {"this_property": ["Our DFT code, r²SCAN single point with density of states (18 atoms, 6×6×6 k-mesh, 10×10×10 k-mesh for the density of states, spin-polarised): 3.6 min on 16 vCPUs (AMD EPYC)."]}}